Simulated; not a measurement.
{"formula": "ZnTiO3", "space_group": "R3c", "property": "vacancy", "of": {"defect": "O vacancy", "charge": 0}, "method": {"name": "r²SCAN supercell, relaxed in a fixed cell", "program": "dft", "known_error": "In 25 pure metals the vacancy's energy was 0.3 eV from the measured one on average and up to 1.1 eV off, and O's in twelve oxides 0.8 eV and up to 1.9; no alloy or metallic compound was checked, and of magnetic compounds only two oxides, whose O vacancies were 0.3 and 0.9 eV too high."}, "notes": ["It is in a supercell of 80 atoms that repeats every 10.2 Å.", "In the compound the chemical potential of O is at most its element's, and wherever it is lower, the vacancy costs less by as much.", "Only the neutral defect was calculated, though in a crystal with a gap a charged one may cost less.", "The remaining notes are on the crystal's structure and ground state.", "A real form can lie above another if it is made at high pressure or temperature. DFT can also misrank two forms, as r²SCAN puts rutile above anatase, and hcp Co above bcc.", "In a wide-gap oxide of Ti, V, Nb, Ta, Mo or W, the gap in r²SCAN is typically 0 to 15% below the measured edge of absorption, by our tests."], "values": {"formation_energy_with_its_atom_put_in_its_element_eV": 5.41, "the_same_with_no_atom_moved_eV": 5.85, "element_as": "O₂ molecules", "change_of_net_moment_muB": 0.0}, "structure": {"cell": {"a": 5.083, "c": 13.752}, "sites": [["Zn", "6a", 0, 0, 0], ["Ti", "6a", 0, 0, 0.2204], ["O", "18b", 0.0429, 0.3434, 0.2829]], "relaxed_in": "r²SCAN", "starting_structure": "a calculated one from the Materials Project"}, "ground_state": {"method": "r²SCAN", "program": "dft", "energy_above_hull_meV_per_atom": 35, "magnetic_order": "none"}, "notes_on_the_results": {"notes": ["Relaxing moves the nearest atoms: 2 Ti by 0.06 to 0.18 Å outwards; 1 Zn by 0.58 Å inwards. The distances that shorten by 0.4 Å or more, to under 3.6 Å, are 1 Ti–Zn from 3.32 to 2.91 Å, 1 Ti–Zn from 3.85 to 3.43 Å, 1 Zn–Zn from 3.72 to 3.05 Å and 2 O–Zn from 3.41 to 2.90 Å.", "The crystal's gap in r²SCAN is 3.28 eV, and the vacancy leaves 2.0 electrons in it, about 1.6 eV above the valence band.", "A learned potential (PET-OMat) gave DFT its first guess, and found no other low minimum by pushing the atoms around this vacancy. From the undistorted crystal, DFT reached the same energy.", "The remaining notes are on the crystal's structure and ground state.", "Another structure of this formula, one from the Materials Project in space group R-3, lies 26 meV per atom below the crystal."]}, "run_times": {"this_property": ["The learned potential PET-OMat, relaxations of a supercell with a vacancy (79 atoms, 1 defect position): 34 s on 16 vCPUs (Intel Xeon).", "r²SCAN relaxation in a fixed cell, 3 runs (2×2×2 k-mesh): from 30 s (80 atoms, 5 steps) to 91 s (79 atoms, 11 steps) on 16 vCPUs (AMD EPYC), summing to 3.0 min.", "r²SCAN single point, 6 runs (79 atoms): from 20 s (2×2×2 k-mesh) to 68 s (25 k-points) on 16 vCPUs (AMD EPYC), summing to 4.1 min.", "r²SCAN single point, 2 runs (10 atoms): 6 s (4×4×4 k-mesh) and 9 s (200 k-points) on 4 vCPUs (AMD EPYC).", "Together these used 2.1 vCPU-hours.", "Its runs, timed or not, include those on the perfect crystal, but not any shared ones behind its element's energy."]}}